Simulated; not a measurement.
{"formula": "Fe2Co2Ni2GaAl", "space_group": "P-4m2", "property": "electric field gradients and quadrupole couplings", "method": {"name": "r²SCAN", "program": "our DFT code", "known_error": "In our tests on 74 crystals, none a known magnet or with a U, 83 quadrupole couplings lay typically 10% from the measured ones, but small ones can be far off, and in four salts with nearly degenerate d orbitals Fe's Mössbauer splittings were mostly 1.6 to 3 times too large."}, "notes": ["The gradients are for atoms at rest. Vzz is the tensor's principal value of largest size. A coupling is the size of eQVzz/h, for the isotope's tabulated quadrupole moment Q (Stone, IAEA, INDC(NDS)-0833, 2021). A site's number counts its element's sites in the structure's order.", "The gradient at Ni is less sure than the known error says. In our repeats of gradients over 0.3 × 10²¹ V/m² that passed our other checks, our DFT code's and VASP's sizes differed by over a quarter at 17 of 48 sites of Ni and 12 of 44 of Ir, against 4% of all others.", "The gradients are those of the magnetic state, whose order, uneven filling of the orbitals or slight distortion can give a site a gradient or an asymmetry that the structure's symmetry forbids. Where it makes a site's atoms differ, the largest is given. An NQR line leaves out the hyperfine field of that order, which would split it.", "The remaining notes are on the crystal's structure and ground state.", "r²SCAN puts the magnetic metals Cr, Fe and Co too low in energy beside many of their compounds, so one that has been made can seem unstable, most of all where that element is among its competing phases.", "r²SCAN can give a metal moments that are too large, or that the real one lacks, and can choose the wrong order."], "caution": "Some of these results are doubtful; see the notes after them.", "values": {"sites": {"Fe1": {"Vzz_1e21_V_per_m2": -0.93, "asymmetry": 0.0}, "Fe2": {"Vzz_1e21_V_per_m2": 0.91, "asymmetry": 0.0}, "Co": {"Vzz_1e21_V_per_m2": -0.16, "asymmetry": 0.01, "isotope": "59Co", "quadrupole_coupling_size_MHz": 1.59, "highest_NQR_line_MHz": 0.34}, "Ni": {"Vzz_1e21_V_per_m2": 0.03}, "Ga": {"Vzz_1e21_V_per_m2": 0.19, "asymmetry": 0.0, "isotope": "69Ga", "quadrupole_coupling_size_MHz": 0.769, "highest_NQR_line_MHz": 0.384}, "Al": {"Vzz_1e21_V_per_m2": -0.06, "asymmetry": 0.0, "Vzz_axis": "along c", "isotope": "27Al", "quadrupole_coupling_size_MHz": 0.2, "highest_NQR_line_MHz": 0.06}}}, "structure": {"cell": {"a": 4.044, "c": 5.737}, "sites": [["Fe", "1a", 0, 0, 0], ["Fe", "1c", 0.5, 0.5, 0.5], ["Co", "2g", 0, 0.5, 0.2503], ["Ni", "2g", 0, 0.5, 0.7493], ["Ga", "1b", 0.5, 0.5, 0], ["Al", "1d", 0, 0, 0.5]], "relaxed_in": "r²SCAN", "starting_structure": "a calculated one from the Open Quantum Materials Database"}, "ground_state": {"method": "r²SCAN", "program": "our DFT code", "energy_above_hull_meV_per_atom": 61, "magnetic_order": "ferromagnetic"}, "notes_on_the_results": {"notes": ["At Al, a coarser mesh of k-points changes the gradient by 20%.", "By Löwdin's projections, Al's p orbital along the axis of Vzz holds 0.99 electrons, and the two across it 0.98 each on average. These counts move charge from anions to cations, so they compare only between sites with like neighbours, and to about 0.03 electron. In our tests an imbalance of under 0.2 electron followed the gradient poorly.", "At Fe1, Fe2, Co, Ni and Ga, a coarser mesh of k-points may change the gradient by up to a quarter, or by 0.04 × 10²¹ V/m² where it is small.", "At Ni the asymmetry comes out as 0.42, and 61Ni's coupling and highest NQR line as 0.127 and 0.065 MHz. Only Vzz is given as a value, and it shows only that the gradient is near zero, since in a metal so small a one may be mostly the k-mesh's noise."]}, "run_times": {"this_property": ["Our DFT code, r²SCAN single point with electric field gradients, 2 runs (8 atoms, spin-polarised): 65 s (1,936 k-points) and 2.0 min (3,920 k-points) on 16 vCPUs (AMD EPYC).", "Our DFT code, r²SCAN single point (8 atoms, 864 k-points, spin-polarised): 2.3 min on 4 vCPUs (AMD EPYC).", "Together these used 58 vCPU-minutes."]}}